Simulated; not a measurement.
{"formula": "BeO", "space_group": "P6_3mc", "property": "relaxed structure and ground state", "method": {"name": "optB88-vdW", "program": "VASP 6.6.1", "in_general": "The crystal is relaxed with density functional theory in VASP, a plane-wave PAW code, using optB88-vdW, a nonlocal van der Waals functional, with spin. DFT starts from a learned potential's guess (PET-MAD or PET-OMat) where that lies near the starting structure, and from the starting structure too where the guess goes far. A few collinear magnetic orders are tried wherever a moment survives, and the relaxation keeps the starting symmetry unless such an order lowers it. All this is at 0 K, for perfectly ordered crystals, without zero-point energy, spin–orbit coupling or a Hubbard U. VASP gives the energies, forces and stresses, and our own optimiser moves the atoms and the cell, with the stress corrected for the finite cutoff."}, "values": {"volume_Å3_per_atom": 6.97, "density_g_per_cm3": 2.98, "formation_energy_eV_per_atom": -3.051, "band_gap_eV": 7.73, "least_direct_gap_eV": 7.73, "magnetic_order": "none"}, "structure": {"cell": {"a": 2.706, "c": 4.398}, "sites": [["Be", "2b", "1/3", "2/3", 0], ["O", "2b", "1/3", "2/3", 0.3775]], "relaxed_in": "optB88-vdW", "starting_structure": "a measured one from the Crystallography Open Database", "before_relaxation": {"space_group": "P6_3mc", "cell": {"a": 2.698, "c": 4.38}, "sites": [["Be", "2b", "1/3", "2/3", 0], ["O", "2b", "1/3", "2/3", 0.378]]}}, "measured": ["Measured at an unlisted temperature: a = 2.698 Å and c = 4.380 Å (Wyckoff, Crystal Structures, volume 1, 1963; COD 9008861). The relaxed volume is 1.0% larger. In the measured cell, the relaxed fractional coordinates put every atom within 0.01 Å of its measured place."], "notes_on_the_results": {"notes": ["Relaxed BeO: space group P6_3mc, 4 atoms in the primitive cell, 6.97 Å³ per atom, 2.98 g/cm³", "Neighbours: Be has 4 O (3 at 1.65 and 1 at 1.66 Å) [BeO₄ tetrahedron]. O has 4 Be (3 at 1.65 and 1 at 1.66 Å). The shortest Be–Be distance is 2.70 Å.", "Formation energy: −3.051 eV per atom, from hcp Be (space group P6_3/mmc) and O₂ molecules.", "Magnetism: no moments survive from a start with parallel spins.", "Band gap (optB88-vdW): 7.73 eV, direct, at Γ."]}, "run_times": {"this_calculation": ["VASP, optB88-vdW single point, 2 runs (4 atoms): 9 s (847 k-points) and 20 s (196 k-points, spin-polarised, light settings) on 16 vCPUs (AMD EPYC).", "The learned potential PET-OMat, finite-difference Hessian to precondition DFT's relaxation (4 atoms): 9 s on 4 vCPUs (AMD EPYC).", "VASP, optB88-vdW relaxation (4 atoms, 196 k-points, 3 steps): 20 s on 16 vCPUs (AMD EPYC).", "VASP, optB88-vdW single point with band energies (4 atoms, 486 k-points, bands at 177 k-points): 20 s on 16 vCPUs (AMD EPYC).", "Together these used 19 vCPU-minutes."]}}